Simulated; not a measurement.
{"material": "amorphous Ge₂₇Te₃₈S₃₅", "family": "selector and phase-change alloys", "design": {"base": "Te", "second": "Ge", "second_percent": 27, "third": "S", "third_percent": 35, "fourth": null, "fourth_percent": 0}, "nominal_atomic_percent": {"Ge": 27.0, "S": 35.0, "Te": 38.0}, "method": "One cell of this glass, which learned potentials quenched from the melt and DFT then relaxed. One cell's values scatter about the glass's. The melts were cooled under a load, which was chosen to bring six trial glasses near their measured densities. So fast a quench leaves more disorder than a real glass has, and the composition may really crystallise or unmix. VASP then calculated the cells in r²SCAN+rVV10 at one k-point, without spin. A cell counts as relaxed if no force is over 0.15 eV/Å. A learned potential proposes how the ions follow a strain or a field, and directions in which it slides are pinned. That can leave one cell's modulus a fifth too high. The moduli are Voigt's averages, an upper bound. Neighbours are counted within 0.4 Å of the sum of their covalent radii but not across four-membered rings, and their means are over the atoms. The mean bond length averages each kind of bond's median. The formation energy is from the elements' crystals and molecules, whose runs had their own cutoff and k-meshes, with no correction. The electrons' responses are plain r²SCAN's. The spectrum is of independent electrons on a finer mesh, with the empty bands raised by HSE06's shift. Tauc's line is fitted where α is 100,000 to 400,000 per cm. The index is at 1550 nm, from that spectrum alone. The index leaves out the defects' absorption, below the Tauc gap or under 0.25 eV in r²SCAN. A nearly gapless cell's index can be a fifth from the others'.", "check_against_measurements": {"summary": "Against measurements on chalcogenide films and glasses, this method's mean error, and its root-mean-square error in a change, were: density 3% low and 4% (32 cases, and 1 with no value); Young's modulus 14% low and 20% (32 cases); index 7% high and 11% (18 cases); dielectric constant κ 4% high and 24% (8 cases, and 2 with no value); Tauc gap 22% low and 29% (27 cases). Over amorphous materials of all sorts, they were 1% high and 2% for 50 bond lengths, and 1% high and 13% for 53 coordination numbers. Between like materials the Tauc gap did no better than predicting no change. There were too few cases to judge dielectric constant κ. No formation energy or thermal conductivity was compared.", "properties": {"density": {"bar": "met", "least_change_taken_as_resolved": "10%"}, "Young's modulus": {"bar": "missed, with an error in a change of 20%, against a bar of 13% and 44% for predicting no change", "least_change_taken_as_resolved": "22%"}, "refractive index": {"bar": "missed, with an error in a change of 11%, against a bar of 3.5% and 22% for predicting no change", "least_change_taken_as_resolved": "13%"}, "mean bond length": {"bar": "missed, with an error in a change of 2.7% among films, against a bar of 2% and 22% for predicting no change", "least_change_taken_as_resolved": "4%"}, "mean coordination number": {"bar": "missed, with an error in a change of 13% (15% among films), against a bar of 10% and 69% for predicting no change", "least_change_taken_as_resolved": "17%"}}, "failed": {"Tauc gap, between like materials": "an error in a change of 29%, against a bar of 9% and 24% for predicting no change"}}, "atoms_in_the_cell": {"Ge": 27, "S": 35, "Te": 38}, "density_g_per_cm3": 4.182, "youngs_modulus_gpa": 17.247, "mean_coordination": 2.6, "mean_bond_length_angstrom": 2.451, "formation_energy_ev_per_atom": -0.118, "refractive_index": 3.15, "tauc_gap_ev": 0.777, "bulk_modulus_gpa": 13.245, "shear_modulus_gpa": 6.721, "hse06_gap_between_levels_at_gamma_ev": 0.941, "failures": ["It gave no response to a field. Its ε∞ was very uneven or far too large, as a level in the gap can make it, and is left out."], "structure_from_the_learned_potential": {"cubic_cell_side_angstrom": 14.602, "positions_angstrom": {"Ge": [[12.696, 10.222, 3.683], [8.449, 2.124, 2.732], [8.566, 12.542, 9.818], [2.821, 1.366, 13.492], [12.231, 12.985, 5.439], [1.427, 12.941, 11.885], [11.926, 10.841, 7.801], [6.378, 4.282, 4.278], [10.117, 3.677, 0.105], [1.887, 1.321, 10.345], [10.073, 1.755, 11.981], [7.043, 5.01, 9.994], [2.806, 0.904, 2.172], [2.202, 11.355, 6.612], [0.514, 3.902, 1.198], [3.675, 11.473, 9.609], [1.611, 6.503, 3.097], [1.872, 8.165, 5.449], [9.07, 5.56, 2.808], [5.833, 5.691, 6.776], [3.308, 14.112, 4.713], [5.888, 13.721, 7.324], [9.05, 9.199, 2.187], [7.854, 1.671, 9.101], [4.509, 8.936, 7.46], [11.601, 7.445, 9.25], [1.935, 7.549, 14.567]], "S": [[2.485, 4.572, 2.455], [10.235, 5.78, 0.88], [5.432, 13.606, 5.124], [4.336, 1.33, 0.574], [6.42, 2.144, 3.652], [2.737, 7.588, 7.428], [3.099, 1.682, 4.26], [9.73, 3.652, 3.767], [6.258, 1.364, 7.596], [1.383, 14.224, 13.714], [1.855, 13.528, 6.287], [8.668, 3.754, 9.048], [3.377, 11.771, 11.782], [4.419, 13.495, 8.977], [0.819, 10.146, 5.372], [10.251, 3.927, 12.495], [5.154, 5.008, 8.77], [3.795, 1.01, 11.497], [7.709, 4.783, 6.004], [0.272, 7.08, 1.41], [13.449, 12.517, 3.68], [5.043, 9.694, 9.493], [0.385, 6.586, 4.955], [6.255, 7.901, 6.57], [4.272, 10.679, 6.087], [13.178, 12.701, 7.449], [0.964, 13.934, 9.938], [4.447, 4.837, 5.251], [6.854, 5.633, 2.547], [2.808, 13.321, 2.691], [0.837, 1.543, 1.428], [8.136, 2.723, 0.579], [1.722, 10.872, 8.716], [3.202, 7.963, 3.67], [2.621, 2.281, 8.451]], "Te": [[10.918, 10.931, 1.748], [1.104, 7.15, 12.126], [0.218, 5.451, 8.662], [14.045, 11.306, 12.184], [9.325, 11.437, 13.326], [2.53, 10.044, 0.428], [5.851, 9.409, 14.052], [7.022, 10.343, 3.384], [11.708, 1.313, 9.979], [9.293, 7.756, 8.092], [10.795, 11.169, 10.122], [0.65, 3.059, 7.326], [7.932, 7.397, 10.441], [7.474, 1.215, 11.65], [9.923, 7.622, 4.105], [13.375, 8.689, 7.832], [13.74, 1.299, 3.959], [11.321, 0.865, 5.328], [9.823, 0.026, 8.442], [6.139, 11.835, 1.292], [6.24, 4.202, 12.302], [8.129, 7.905, 0.049], [13.209, 6.16, 12.724], [0.046, 2.692, 11.56], [5.024, 6.876, 12.474], [2.043, 3.874, 13.069], [7.743, 11.945, 7.366], [12.045, 2.248, 1.041], [11.619, 8.171, 11.818], [14.509, 10.78, 0.238], [9.534, 14.366, 2.996], [11.045, 0.221, 13.831], [7.046, 11.317, 11.886], [13.284, 3.939, 3.47], [8.384, 13.627, 0.304], [3.98, 5.91, 0.364], [10.594, 10.916, 5.454], [12.131, 4.931, 8.906]]}}, "structure_relaxed_by_dft": {"cubic_cell_side_angstrom": 14.659, "positions_angstrom": {"Ge": [[12.79, 10.643, 3.794], [8.242, 2.214, 2.793], [8.454, 12.499, 9.843], [2.77, 1.205, 13.66], [12.372, 13.374, 5.541], [1.379, 12.97, 11.864], [11.741, 10.941, 7.708], [6.292, 4.469, 4.277], [10.153, 3.574, 0.256], [2.057, 1.289, 10.479], [10.118, 1.614, 12.157], [7.078, 5.009, 10.022], [2.643, 0.88, 2.248], [2.197, 11.429, 6.616], [0.491, 3.888, 1.077], [3.623, 11.454, 9.633], [1.565, 6.53, 2.948], [1.834, 8.272, 5.292], [9.126, 5.582, 2.893], [5.807, 5.812, 6.819], [3.243, 14.2, 4.799], [5.857, 13.743, 7.393], [9.31, 9.225, 2.174], [7.874, 1.627, 9.217], [4.472, 9.015, 7.406], [11.715, 7.342, 9.173], [1.992, 7.535, 14.448]], "S": [[2.374, 4.525, 2.484], [10.34, 5.698, 0.973], [5.387, 13.745, 5.192], [4.249, 1.197, 0.701], [6.174, 2.357, 3.626], [2.693, 7.658, 7.279], [2.969, 1.706, 4.325], [9.622, 3.633, 3.873], [6.291, 1.313, 7.695], [1.256, 14.165, 13.762], [1.855, 13.627, 6.431], [8.673, 3.721, 9.074], [3.303, 11.719, 11.806], [4.439, 13.492, 9.088], [0.857, 10.303, 5.249], [10.4, 3.775, 12.698], [5.155, 5.146, 8.831], [3.861, 0.78, 11.751], [7.647, 4.836, 6.031], [0.282, 7.067, 1.194], [13.53, 12.943, 3.73], [4.981, 9.676, 9.479], [0.276, 6.761, 4.763], [6.274, 8.008, 6.595], [4.293, 10.807, 6.083], [13.223, 12.67, 7.51], [1.021, 14.038, 9.935], [4.38, 5.051, 5.272], [6.918, 5.812, 2.575], [2.733, 13.352, 2.805], [0.709, 1.514, 1.445], [8.09, 2.8, 0.621], [1.674, 10.878, 8.7], [3.167, 8.006, 3.517], [3.035, 2.391, 8.831]], "Te": [[11.319, 10.665, 1.45], [1.258, 6.994, 11.993], [0.334, 5.436, 8.417], [14.116, 11.236, 11.893], [9.432, 11.273, 13.07], [2.484, 10.04, 0.299], [5.944, 9.522, 14.251], [7.249, 10.121, 3.492], [11.685, 1.298, 10.085], [9.368, 7.66, 8.096], [10.62, 11.022, 10.161], [1.205, 3.046, 7.375], [8.013, 7.39, 10.455], [7.508, 1.17, 11.792], [10.133, 7.619, 4.117], [13.235, 8.761, 7.612], [13.987, 2.212, 4.673], [11.765, 1.244, 5.984], [9.827, 14.634, 8.535], [6.269, 11.68, 1.492], [6.267, 4.181, 12.325], [8.256, 8.036, 0.03], [13.399, 6.054, 12.568], [0.15, 2.669, 11.582], [5.092, 6.852, 12.511], [2.146, 3.742, 13.181], [7.717, 11.987, 7.341], [12.068, 2.151, 1.253], [11.768, 8.062, 11.743], [14.457, 10.507, 14.527], [9.096, 14.486, 3.138], [11.127, 0.009, 13.965], [6.954, 11.484, 12.026], [12.974, 4.225, 3.155], [8.808, 13.509, 0.524], [4.053, 5.951, 0.317], [10.54, 11.462, 5.293], [12.326, 4.827, 8.922]]}}, "run_times": ["melt and quench on a learned NEP in LAMMPS, and an anneal on PET-MAD-S 1.6, 6 runs (100 atoms): 1,091 to 1,186 s each on 4 vCPUs (AMD EPYC).", "r²SCAN+rVV10 relaxation in VASP, 6 runs (100 atoms): 667 to 1,399 s each on 16 vCPUs (AMD EPYC, Intel Xeon).", "r²SCAN response to a field in VASP, 4 runs (100 atoms): 1,172 to 3,529 s each on 16 vCPUs (AMD EPYC, Intel Xeon).", "r²SCAN+rVV10 force constants in VASP, 4 runs (100 atoms): 523 to 760 s each on 16 vCPUs (AMD EPYC, Intel Xeon).", "r²SCAN+rVV10 elastic constants in VASP, 6 runs (100 atoms): 725 to 2,017 s each on 16 vCPUs (AMD EPYC, Intel Xeon).", "HSE06 levels in VASP, 4 runs (100 atoms): 158 to 250 s each on 16 vCPUs (AMD EPYC, Intel Xeon).", "r²SCAN optical spectrum in VASP, 4 runs (100 atoms): 525 to 1,304 s each on 16 vCPUs (AMD EPYC, Intel Xeon)."]}